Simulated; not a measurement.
{"formula": "Ni2AuIn", "space_group": "Fm-3m", "property": "plasma frequency and Fermi velocity", "method": {"name": "r²SCAN", "program": "The DFT code and BoltzTraP2 26.3.1", "known_error": "In our tests on 28 metals, its plasma frequencies missed the measured ones by 13% in the median and were mostly too high, most of all in the magnets Fe and FeSn, at 1.7 and 2.6 times the measured."}, "notes": ["BoltzTraP2 interpolated the bands from 120 irreducible k-points. The sums over the Fermi surface are at 300 K, without spin–orbit coupling. The plasma frequency is Drude's, unscreened. All electrons are taken to have one mean free path λ, which isn't calculated. Correlations that make electrons heavier are left out."], "values": {"plasma_frequency_eV": 6.2, "rms_fermi_velocity_1e5_m_per_s": 6.15, "resistivity_times_mean_free_path_1e-16_ohm_m2": 7.99}, "structure": {"cell": {"a": 6.122}, "sites": [["Ni", "8c", 0.25, 0.25, 0.25], ["Au", "4a", 0, 0, 0], ["In", "4b", 0.5, 0.5, 0.5]], "relaxed_in": "r²SCAN", "starting_structure": "a calculated one from the Alexandria database"}, "ground_state": {"method": "r²SCAN", "program": "dft", "energy_above_hull_meV_per_atom": 64, "magnetic_order": "none"}, "notes_on_the_results": {"notes": ["On their own k-mesh, these sums have 0.56 states per eV and atom at the Fermi level."]}, "run_times": {"this_property": ["r²SCAN single point with band energies, 3 runs (4 atoms, 9×9×9 k-mesh): from 7 s (bands at 120 k-points) to 11 s (bands at 320 k-points) on 4 vCPUs, summing to 26 s.", "BoltzTraP2, band interpolation and Boltzmann transport, 2 runs (4 atoms, 3 bands): 10 s (56 irreducible k-points) and 10 s (120 irreducible k-points) on 4 vCPUs (AMD EPYC).", "Together these used 3.1 vCPU-minutes."]}}